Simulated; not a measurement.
{"formula": "PbMnPuO6", "space_group": "P-31c", "property": "refractive index and optical absorption", "method": {"name": "r²SCAN by independent particles, moved to HSE06's gap, without excitons, local fields, phonons or spin–orbit coupling", "program": "dft", "known_error": "We have no test on magnets, and in our tests on 54 other crystals with direct gaps over 1.2 eV, it missed the refractive index measured below the gap by 3% on average."}, "notes": ["Spin–orbit coupling, which is left out, splits a partly filled f shell, and may change the gap and this spectrum markedly.", "The onsets share the error of HSE06's gap. We have no test on such magnets, and in our tests on four magnetic dioxides of actinides HSE06 missed the measured gap by 0.3 eV on average.", "The remaining notes are on the crystal's structure and ground state.", "A partly filled 5f shell has several states in r²SCAN, and a calculation can end in one that is up to 0.1 eV per atom above the lowest, with another gap and another ranking of the magnetic orders.", "r²SCAN puts the filled 5f levels of plutonium too high and the empty ones too low, so the real gap may be much wider than r²SCAN's, as it was by 1.5 to 2 eV in our tests of three dioxides.", "r²SCAN can choose the wrong magnetic order, or give one to a crystal that really has none."], "caution": "Some of these results are doubtful; see the notes after them.", "structure": {"cell": {"a": 5.287, "c": 10.624}, "sites": [["Pb", "2b", 0, 0, 0], ["Mn", "2c", "1/3", "2/3", 0.25], ["Pu", "2d", "2/3", "1/3", 0.25], ["O", "12i", 0.0226, 0.3826, 0.1494]], "relaxed_in": "r²SCAN", "starting_structure": "a calculated one from the Alexandria database"}, "values": {"refractive_index_at_long_wavelengths": 2.48, "electronic_permittivity": 6.16, "refractive_index_at_589_nm": 2.83, "refractive_index_at_589_nm_by_polarisation": {"across c": 2.88, "along c": 2.72}, "birefringence_at_long_wavelengths": 0.194, "birefringence_at_589_nm": 0.199, "abbe_number": null, "onset_of_direct_absorption_at_1_per_μm_eV": 2.15, "onset_above_band_gap_eV": 0.21, "onset_of_direct_absorption_at_10_per_μm_eV": 2.67, "direct_absorption_at_589_nm_per_μm": 0, "efficiency_of_an_ideal_solar_cell_0.5_μm_thick_by_direct_absorption_percent": 16.7}, "ground_state": {"method": "r²SCAN", "program": "dft", "energy_above_hull_meV_per_atom": 92, "magnetic_order": "ferromagnetic", "kind_of_order_is_decided_in_this_method": false}, "notes_on_the_results": {"notes": ["Every transition is moved up by 1.27 eV, which makes the least direct gap 2.12 eV, as in HSE06. The band gap in HSE06 is 1.93 eV, and without a phonon or the flip of a spin nothing is absorbed between the two.", "The transition across r²SCAN's least direct gap, at M, is forbidden or nearly so: its Kane energy 2|p|²/m is under 0.01 eV. The first transition at that point whose mean Kane energy is 1 eV or more lies 2.66 eV higher.", "The polarisations' onsets lie close together: their spread, from where one reaches 1 per μm to where all do, is 0.05 eV.", "Up to 9 eV, the mean ε₂, smoothed by 0.1 eV, has 5 peaks, of which the lowest in energy and the most prominent are 1.1 at 2.3 eV, 6.7 at 5.3 eV, 6.5 at 5.9 eV and 6.1 at 8.1 eV.", "The mean index rises by 0.2326 from 656 to 486 nm, for an Abbe number of 7.9, which doesn't count, since the crystal absorbs at or near those wavelengths.", "Sunlight (AM1.5G) offers 16.2 mA/cm² above the band gap of 1.93 eV, of which a film 500 nm thick on a mirror, with no reflection at its front, absorbs 11.2 by direct transitions. With only the radiative loss of a perfect absorber with that gap, a film's efficiency would be 16.7%. That is as uncertain as the absorption near the edge.", "The shift exceeds the gap that it corrects, so the strength of the absorption near the edge is uncertain. Where that absorption is strong, the index is uncertain too, even at long wavelengths. In a magnet one shift for all transitions is crude, and those within an ion's own shell, which colour many such crystals, are missing. Its magnetic order, with its orbitals, has less symmetry than the given structure, and so adds to any difference between polarisations. Domains, or warmth, would average that part out. With Pb and Pu, spin–orbit coupling could lower the edge by anything from almost nothing to about 1.2 eV, and no value from this spectrum is corrected for that. If p, d or f levels of Pb and Pu form a band edge, spin–orbit coupling mixes them, which can brighten a weak or forbidden transition, though not one that parity forbids. r²SCAN misplaces the f levels of Pu, so the transitions from or to them are unreliable.", "The order of its spins splits polarisations that the given structure makes alike, so the spread of the onsets is unsure, and the birefringence may owe something to that order.", "The remaining notes are on the crystal's structure and ground state.", "The ground state's moments on plutonium are the spins alone, without the orbital moments that spin–orbit coupling brings. The real moments on plutonium, and their order, may be quite different, or they may vanish.", "The magnetic order is undecided, since the lowest states are too close to rank with confidence.", "The gap depends on the order: in r²SCAN and on the same k-points, another state, with opposed spins and no net moment, has a gap that is 0.09 eV wider.", "A distortion to a lower symmetry strains the crystal by up to 0.5% and shifts atoms by up to 0.05 Å, which is averaged out in the structure that is given."]}, "run_times": {"this_property": ["HSE06 single point with band energies, 2 runs (18 atoms, 30 k-points, bands at 8 k-points, spin-polarised): 8.0 to 10 min each on 16 vCPUs (Intel Xeon).", "PBEsol+U single point, 2 runs (18 atoms, 12 k-points, spin-polarised): 55 to 57 s each on 4 vCPUs (Intel Xeon).", "PBEsol+U search for the lowest filling of the orbitals (18 atoms, 12 k-points, spin-polarised, light settings): 2.9 min on 4 vCPUs (Intel Xeon).", "r²SCAN single point with independent-particle optics, 2 runs (18 atoms, 144 k-points, spin-polarised): 92 s (1 k-point for the optics, 58 empty bands) and 17 min (89 empty bands, k·p interpolation between the k-points) on 16 vCPUs (Intel Xeon).", "Together these used 10 vCPU-hours."]}}